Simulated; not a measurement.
{"formula": "Ca3ZnGe3", "space_group": "C2/m", "property": "relaxed structure and formation energy", "method": {"name": "r²SCAN", "program": "dft", "known_error": "On alloys and other crystals with few anions or none in our tests, it missed measured formation enthalpies by 0.05 eV per atom and volumes by 1.5% on average. Its competing phases and elements may have used any of our builds. Put on one zero, their energies agreed within 0.13 meV per atom in nine of ten, but about one magnetic run in fifty ended in another state."}, "notes": ["A learned potential took the relaxation's first steps, and DFT finished it. No distortion of lower symmetry was looked for, except any that an order of spins or orbitals brings, so the crystal may be unstable against one.", "The hull is built from a list of measured and predicted phases of these elements, in the same method. Most of those were relaxed by a learned potential and then loosely by DFT, which in a few left the potential's cell as it was.", "The states at the Fermi level are averaged over about 0.1 eV.", "A label such as Ca1 counts that element's sites, in the structure's order.", "The formation energy is relative to fcc Ca, hcp Zn and diamond Ge.", "Our list of phases has no other structure of this formula, so none was compared."], "structure": {"cell": {"a": 10.676, "b": 4.516, "c": 14.194, "beta": 110.88}, "sites": [["Ca", "4i", 0.0347, 0, 0.3812], ["Ca", "4i", 0.0977, 0, 0.9222], ["Ca", "4i", 0.2436, 0, 0.226], ["Zn", "4i", 0.2577, 0, 0.6023], ["Ge", "4i", 0.3698, 0, 0.4603], ["Ge", "4i", 0.388, 0, 0.9239], ["Ge", "4i", 0.4596, 0, 0.7682]], "relaxed_in": "r²SCAN", "before_relaxation": {"source": "a calculated one from the Alexandria database", "space_group": "C2/m", "cell": {"a": 10.796, "b": 4.537, "c": 14.256, "beta": 110.76}, "sites": [["Ca", "4i", 0.0336, 0, 0.3805], ["Ca", "4i", 0.0987, 0, 0.9219], ["Ca", "4i", 0.2441, 0, 0.2256], ["Zn", "4i", 0.2573, 0, 0.6034], ["Ge", "4i", 0.3699, 0, 0.4597], ["Ge", "4i", 0.3874, 0, 0.9244], ["Ge", "4i", 0.4612, 0, 0.7689]]}}, "values": {"formation_energy_eV_per_atom": -0.671, "energy_above_hull_meV_per_atom": 29, "cohesive_energy_eV_per_atom": 3.44, "band_gap_eV": 0.0, "states_at_fermi_level_per_eV_per_atom": 0.21, "unenhanced_sommerfeld_coefficient_mJ_per_K2_per_mol_of_atoms": 0.49, "density_g_per_cm3": 4.19, "volume_Å3_per_atom": 22.84, "magnetic_order": "none", "dimensions_of_bonding": 3, "is_polar": false, "nearest_neighbours_Å": {"Zn–Ge": 2.56, "Ge–Ge": 2.58, "Ca–Ge": 3.08}, "neighbours": {"Ca1": "7 Ge at 3.09 to 3.35 Å, 4 Zn (2 at 3.11, 1 at 3.19 and 1 at 3.21 Å) and 4 Ca (1 at 3.65, 1 at 3.70 and 2 at 3.84 Å)", "Ca2": "7 Ge at 3.09 to 3.19 Å and 8 Ca at 3.50 to 4.03 Å", "Ca3": "6 Ge at 3.08 to 3.15 Å, 2 Zn at 3.33 Å and 6 Ca at 3.50 to 3.86 Å", "Zn": "4 Ge (1 at 2.56, 2 at 2.62 and 1 at 2.69 Å) and 6 Ca at 3.11 to 3.33 Å", "Ge1": "1 Ge at 2.60 Å, 3 Zn (2 at 2.62 and 1 at 2.69 Å) and 6 Ca at 3.09 to 3.35 Å", "Ge2": "2 Ge at 2.58 and 2.59 Å (104° apart) and 7 Ca at 3.08 to 3.19 Å", "Ge3": "1 Zn at 2.56 Å, 1 Ge at 2.58 Å (Zn–Ge–Ge 112°) and 7 Ca at 3.11 to 3.15 Å"}, "shortest_distances_of_other_pairs_Å": {"Zn–Zn": 3.64}, "lowest_mixture_of_other_formulas": [{"formula": "CaGe", "space_group": "Cmcm", "share_of_atoms": 0.571, "formation_energy_eV_per_atom": -0.757, "structure_is_from": "the Materials Project"}, {"formula": "CaZnGe", "space_group": "P6_3/mmc", "share_of_atoms": 0.429, "formation_energy_eV_per_atom": -0.624, "structure_is_from": "the Materials Project"}], "energy_above_that_mixture_meV_per_atom": 29}, "notes_on_the_results": {"notes": ["The relaxed crystal is itself among the listed phases, one from Alexandria.", "No moments survive from a start with parallel spins.", "It has no gap, as the valence and conduction bands overlap, by at least 0.48 eV."]}, "run_times": {"relaxation_and_ground_state": ["The learned potential PET-MAD, first guess at the structure, which DFT may not use (14 atoms): 11 s on 4 vCPUs (AMD EPYC).", "r²SCAN single point, 2 runs (14 atoms): 12 s (120 k-points, light settings) and 14 s (36 k-points, spin-polarised) on 4 vCPUs (AMD EPYC).", "r²SCAN single point, 2 runs (14 atoms): 13 s (288 k-points) and 13 s (120 k-points, spin-polarised, light settings) on 16 vCPUs (AMD EPYC).", "r²SCAN relaxation (14 atoms, 144 k-points, 5 steps): 17 s on 16 vCPUs (AMD EPYC).", "r²SCAN single point with band energies, 3 runs (14 atoms, 144 k-points): from 9 s (bands at 9 k-points) to 31 s (bands at 232 k-points) on 16 vCPUs (AMD EPYC), summing to 53 s.", "Together these used 28 vCPU-minutes."]}}